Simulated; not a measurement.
{"formula": "Ba2SrAlGe2", "space_group": "Ibam", "property": "electric field gradients and quadrupole couplings", "method": {"name": "r²SCAN", "program": "dft", "known_error": "In our tests on 74 crystals, none a known magnet or with a U, 83 quadrupole couplings lay typically 10% from the measured ones, but small ones can be far off, and in four salts with nearly degenerate d orbitals Fe's Mössbauer splittings were mostly 1.6 to 3 times too large."}, "notes": ["The gradients are for atoms at rest. Vzz is the tensor's principal value of largest size. A coupling is the size of eQVzz/h, for the isotope's tabulated quadrupole moment Q (Stone, IAEA, INDC(NDS)-0833, 2021).", "The gradients are those of the magnetic state, whose order, uneven filling of the orbitals or slight distortion can give a site a gradient or an asymmetry that the structure's symmetry forbids. Where it makes a site's atoms differ, the largest is given. An NQR line leaves out the hyperfine field of that order, which would split it."], "caution": "Some of these results are doubtful; see the notes after them.", "values": {"sites": {"Ba": {"Vzz_1e21_V_per_m2": -11.6, "asymmetry": 0.05, "isotope": "137Ba", "quadrupole_coupling_size_MHz": 66.1, "highest_NQR_line_MHz": 33.1}, "Sr": {"Vzz_1e21_V_per_m2": -5.3, "asymmetry": 0.47, "isotope": "87Sr", "quadrupole_coupling_size_MHz": 39.1, "highest_NQR_line_MHz": 6.4}, "Al": {"Vzz_1e21_V_per_m2": 0.05, "asymmetry": 0.09, "Vzz_axis": "along a", "isotope": "27Al", "quadrupole_coupling_size_MHz": 0.193, "highest_NQR_line_MHz": 0.058}, "Ge": {"Vzz_1e21_V_per_m2": -8.43, "asymmetry": 0.15, "isotope": "73Ge", "quadrupole_coupling_size_MHz": 39.9, "highest_NQR_line_MHz": 6.65}}}, "structure": {"cell": {"a": 7.875, "b": 14.426, "c": 7.025}, "sites": [["Ba", "8j", 0.1804, 0.3174, 0], ["Sr", "4a", 0, 0, 0.25], ["Al", "4b", 0.5, 0, 0.25], ["Ge", "8j", 0.1987, 0.5849, 0]], "relaxed_in": "r²SCAN", "starting_structure": "a calculated one from the Alexandria database"}, "ground_state": {"method": "r²SCAN", "program": "dft", "energy_above_hull_meV_per_atom": 98, "magnetic_order": "ferromagnetic", "kind_of_order_is_decided_in_this_method": false}, "notes_on_the_results": {"notes": ["By Löwdin's projections, Al's p orbital along the axis of Vzz holds 0.65 electrons, and the two across it 0.63 each on average. These counts move charge from anions to cations, so they compare only between sites with like neighbours, and to about 0.03 electron. In our tests an imbalance of under 0.2 electron followed the gradient poorly.", "At Ba, Sr and Ge, a coarser mesh of k-points may change the gradient by up to a quarter, or by 0.04 × 10²¹ V/m² where it is small.", "The remaining notes are on the crystal's structure and ground state.", "DFT often gives a metal weak moments that the real one lacks, so this one's may not be real."]}, "run_times": {"this_property": ["r²SCAN single point with electric field gradients, 2 runs (12 atoms, spin-polarised): 63 s (576 k-points) and 65 s (240 k-points) on 16 vCPUs.", "r²SCAN single point (12 atoms, 240 k-points, spin-polarised): 30 s on 16 vCPUs (AMD EPYC).", "Together these used 42 vCPU-minutes."]}}